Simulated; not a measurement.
{"formula": "ErMoO4Cl", "space_group": "C2/m", "property": "orbital make-up of the electronic states", "method": {"name": "r²SCAN, with Löwdin's projections of the states", "program": "our DFT code", "known_error": "In our tests on 61 crystals, our DFT code and VASP agreed within 0.05 eV on a centre and 1 point on a share nine times in ten, but another choice of orbitals often changes a share by 10 to 60% of itself, and typically moves a centre by 0.1 eV, or by 0.3 for an early metal's d and 0.7 for a metal's p."}, "notes": ["Our DFT code projects the states on free atoms' orbitals, made orthogonal by Löwdin's method, and our own script averages over energy, so counts and shares are approximate.", "A shell's centre is the mean energy of the middle 80% of its filled states, over all its element's atoms, and its marks are the means around their 10% and 90% points. Its count includes its share of the bonds, so a formally empty shell has one too.", "What a shell has below the lowest energy that is counted, as in the 2s bands of N, O and F, is left out, so its count can be short.", "Energies are from the valence-band top, and states are counted down to −12 eV. A shell may have gaps between its marks, so its centre is a mean and needn't be a level. Weight in a distant band can pull a mark far out, and the centre too.", "The shares of the highest filled and the lowest empty state are means over any states that are degenerate with them. Those within 0.3 eV can differ, since a flatter band nearby can outweigh that state.", "The rest of the states lies in shells that aren't named, such as most elements' outer s, or in no orbital, as between the atoms. Most metals' empty p shells aren't projected on, so their neighbours' counts and shares take in part of that weight.", "The d shell of Er is wide enough to take in part of the neighbours' states, so its weight in the filled states can be too high.", "The remaining notes are on the crystal's structure and ground state.", "Er is calculated as trivalent, with its 4f electrons held in the core, so their moment and levels are left out. Its PAW file is pslibrary's, regenerated with an added f projector that was set by agreement with VASP.", "The gap in r²SCAN is usually too narrow, but the 4f levels that are left out, above all Pr's and Tb's, can really lie inside a wide gap, and make the real one narrower still."], "structure": {"cell": {"a": 10.157, "b": 7.162, "c": 6.785, "beta": 107.41}, "sites": [["Er", "4i", 0.2229, 0, 0.1105], ["Mo", "4i", 0.3626, 0, 0.7314], ["O", "4i", 0.2954, 0, 0.4636], ["O", "4i", 0.4569, 0, 0.1989], ["O", "8j", 0.2006, 0.309, 0.1534], ["Cl", "4i", 0.0093, 0, 0.7645]], "relaxed_in": "r²SCAN", "starting_structure": "a calculated one from the Materials Project"}, "values": {"filled_shells": {"Er 5d": {"electrons_per_atom": 1.2, "centre_eV": -3.27, "lower_mark_eV": -5.2, "upper_mark_eV": -1.2}, "Mo 4d": {"electrons_per_atom": 3.4, "centre_eV": -4.69, "lower_mark_eV": -5.4, "upper_mark_eV": -3.4}, "O 2p": {"electrons_per_atom": 4.7, "centre_eV": -3.0, "lower_mark_eV": -5.1, "upper_mark_eV": -1.3}, "Cl 3p": {"electrons_per_atom": 5.5, "centre_eV": -1.1, "lower_mark_eV": -2.5, "upper_mark_eV": -0.3}}, "shares_within_0.3_eV_of_the_valence_band_top_percent": {"Cl 3p": 93, "Er 5d": 4, "O 2p": 2, "the rest": 1}, "shares_within_0.3_eV_of_the_conduction_band_bottom_percent": {"Mo 4d": 54, "O 2p": 26, "Er 5d": 15, "Cl 3p": 1, "the rest": 4}, "shares_of_the_highest_filled_state_percent": {"Cl 3p": 93, "Er 5d": 3, "O 2p": 2, "the rest": 1}, "shares_of_the_lowest_empty_state_percent": {"Mo 4d": 53, "O 2p": 22, "Er 5d": 20, "Cl 3p": 3, "the rest": 3}}, "ground_state": {"method": "r²SCAN", "program": "our DFT code", "energy_above_hull_meV_per_atom": 0, "magnetic_order_without_4f_moments": "none"}, "run_times": {"this_property": ["Our DFT code, r²SCAN single point with density of states (14 atoms, 100 k-points, 900-point k-mesh for the density of states): 31 s on 16 vCPUs (AMD EPYC)."]}}